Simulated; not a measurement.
{"title": "Selective deposition: the packing of a layer of aniline on amorphous Si₃N₄ with 4.3 F and 4.3 NH per nm²", "series": [{"series": "Selective deposition: a layer of aniline on each surface", "what_changes": "the surface"}, {"series": "Selective deposition: a layer of each inhibitor on amorphous Si₃N₄ with 4.3 F and 4.3 NH per nm²", "what_changes": "the inhibitor"}], "layer": "a layer of C₆H₆N and H from aniline, held by N–Si bonds, in which each molecule has opened one of the face's own bonds", "equation": "aniline → C₆H₆N* + H*", "notation": "A star marks what is bound to the surface. The bonds to the face that are named or listed are only those of each molecule's largest fragment.", "method": {"slab": "The slab was cut from a glass that learned NEP potentials quenched from the melt, and that r²SCAN+rVV10 relaxed to zero stress. Its lower part is held, and the cut bonds there are capped with H. The learned PET-MAD-S 1.6 annealed both the glass and the slab's top, and r²SCAN+rVV10 then chose among several forms. For this record DFT relaxed all but the 39 held atoms of the slab's 95 (Si₃₁N₄₁H₁₈F₅), in a periodic cell of 10.73 by 10.87 Å at 87° (1.16 nm²) that is 27.5 Å high.", "dft": "Plane-wave PAW DFT, with a cutoff of 570 eV (around which the plane waves fade out), the Γ point alone, Gaussian smearing of 0.01 eV and a dipole correction. Each gas is one molecule in a box, at the same cutoff. Structures were converged on r²SCAN+rVV10's own forces, nearly always to 0.04 eV/Å, and to 0.1 unless a doubt says otherwise, by our optimiser, in which a learned potential only chooses the next point. Each energy is then a single point with a search for lower electronic states, magnetic ones included. The values in HSE06-D3(BJ), optB88-vdW, rev-vdW-DF2 and ωB97M-V are such single points on r²SCAN+rVV10's structures, and not those methods' own minima or saddles.", "form": "Its form is the product of a first reaction on the clean face: scission of its N–H bond. Each molecule adds across a bond of the face's, which opens. The first takes the best of those, which may be a strained one.", "search": "Molecules were added one at a time, from 405 starts in all, which the potential PET-MAD (PET-MAD-S 1.6, learned from r²SCAN without spin), with D3(BJ) added, relaxed and ranked. In that search each took the lowest site that was left, and the earlier ones kept theirs, though DFT may have preferred other sites at each coverage. The best were also annealed from 450 K with a second learned potential. At each listed coverage DFT took a few steps from the best few of each search, and relaxed the lowest. A lower packing may exist."}, "known_errors": ["This method's transition states missed our check against measurements: r²SCAN+rVV10 put 18 of 19, mostly of small molecules on silicon and metals, lower against the gas than experiments do, and was off by 0.38 eV on average (76% of their mean size, or 3.7 decades in a rate at 250 °C), and rev-vdW-DF2 by 0.30 eV (59%). A second check judged r²SCAN+rVV10's mean errors by pass marks that we fixed beforehand. Its measurements are mostly of small molecules, and its desorptions mostly of weakly bound ones, near 200 K. The 55 free-energy barriers to desorption from metals were 22% off, mostly too high, which passes, but is no better than guessing one value for all (rev-vdW-DF2 was 30% off, mostly too low, and misses). Without Au and Ag r²SCAN+rVV10's error is 32%, which would miss. The 31 on bare oxides and graphite were 18% off, which passes (rev-vdW-DF2 was 29% off, and misses). The 20 prefactors of desorption were 1.5 decades off, mostly too high, which only just passes, but is no better than guessing one value for all. The 16 free-energy barriers to a first reaction on metals were 26% off, mostly too low, which misses (rev-vdW-DF2 was 26% off, mostly too low, and misses). The 14 free-energy barriers to a layer's decomposition on metals were 51% off, mostly too high, which misses, and is no better than guessing one value for all (rev-vdW-DF2 was 50% off, and misses). The worst was four times too high, in a perfect layer that left its fragments no free site, and 3 more layers gave no value. The 10 chances that a precursor reacts at a collision were 4.2 decades off, too high in 8, which misses, and is no better than guessing one value for all (rev-vdW-DF2 was 4.0 decades off, too high in 8, and misses). About half of those references are our estimates from the dose that saturates a face, whereas the calculation is for its best site. The 12 chances that H₂ or CH₄ reacts at a collision with a metal were 1.6 decades off, too high in 12, which passes (rev-vdW-DF2 was 1.0 decades off, too high in 10, and passes). The 43 full layers' densities were 27% off, which misses. On metals the outcome was right for 42 of 43 molecules that react on heating, and 18 of 27 that leave whole, which misses. Another 5 of its slowest cases hadn't ended. No rate was checked for a precursor of Mo, Ru or Hf, on a native oxide, or for any precursor on a layer.", "Of 30 random early layers that were searched again, twice as hard and from another seed, 28 (nine on conductors) were compared in r²SCAN+rVV10, as the other two had since been given another form. The full layer's count changed in 10 (36%), by one molecule in seven and by two in three, so its density is rough. At the same coverage the mean energy of adding moved by 0.05 eV on average (4% of its mean size), either way. The first molecule's moved by over 0.1 eV in five, and by 0.69 eV (32%) at most.", "This is one patch of 1.2 nm² of one glass, whose sites differ from each other and from other patches'. Its top has tetrahedra that share an edge, which may be unusually reactive.", "Every molecule takes one form, that of the first on the clean face, and counts only if it lies about as close to the face as that. Later reactions, such as further bonds to the face or cross-links, are left out, as are the barriers to adding each molecule. The cell holds a whole number of molecules, so the density comes in steps of 0.86 per nm². A real layer has disorder and gaps that so small a cell can't show.", "Energies are electronic ones, extrapolated to no smearing, with no zero-point, thermal or entropy terms and no spin–orbit coupling. They hold for this slab and coverage, and the slab's size wasn't varied for this case.", "These are calculated steps on ideal slabs, and no forecast of whether or where a film grows, even where the methods agree. A rule that we built on such steps called 22 of 50 published cases of selective deposition rightly (44%), where always saying “no selectivity” gets 25.", "The fluorinated Si₃N₄ slab isn't in its lowest form. The values here count from the slab as it was prepared, unless they say otherwise."], "coverages": {"about": "An energy of adding is the equation's, for each molecule that was added since the row before, and is negative where that is favourable. Heights are those of each molecule's top atom above the clean face's four highest heavy atoms. The hidden share and the widest opening (a circle's diameter) are of the molecules' van der Waals spheres, seen from straight above. The spacing is the mean distance to the nearest molecule's foot. Charges are Bader's, for each molecule's largest fragment. All but the energies are r²SCAN+rVV10's.", "in_order": [{"molecules": 0, "per_nm2": 0.0, "protons_on_the_face": {"N–H": 5}, "dipole_e_Å": -0.63, "levels_from_the_vacuum_eV": {"highest_filled": -6.24, "lowest_empty": -2.17}}, {"molecules": 1, "per_nm2": 0.9, "energy_of_adding_eV": {"r²SCAN+rVV10": -1.58, "rev-vdW-DF2": -1.33, "optB88-vdW": -1.51, "HSE06-D3(BJ)": -1.66, "ωB97M-V": -1.62}, "bonds_to_the_face": {"N–Si": {"for_each_molecule": 1.0, "mean_Å": 1.71}}, "heights_Å": [4.1], "spacing_Å": 10.7, "hidden_share": 0.33, "widest_opening_Å": 7.8, "charge_e": -0.77, "protons_on_the_face": {"N–H": 6}, "dipole_e_Å": -0.44, "levels_from_the_vacuum_eV": {"highest_filled": -5.8, "lowest_empty": -1.62}}, {"molecules": 2, "per_nm2": 1.7, "bonds_to_the_face": {"N–Si": {"for_each_molecule": 1.0, "mean_Å": 1.71}}, "heights_Å": [4.2, 6.1], "spacing_Å": 4.1, "hidden_share": 0.49, "widest_opening_Å": 5.8, "charge_e": -0.78, "protons_on_the_face": {"N–H": 7}, "dipole_e_Å": -0.41, "levels_from_the_vacuum_eV": {"highest_filled": -5.51, "lowest_empty": -1.52}}, {"molecules": 3, "per_nm2": 2.6, "bonds_to_the_face": {"N–Si": {"for_each_molecule": 1.3, "mean_Å": 1.73}}, "formulas_after_protons_moved": {"C₆H₆N": 2, "C₆H₅N": 1}, "heights_Å": [3.5, 5.0, 6.3], "spacing_Å": 2.9, "hidden_share": 0.72, "widest_opening_Å": 3.8, "charge_e": -1.06, "protons_on_the_face": {"N–H": 9}, "dipole_e_Å": -0.26, "levels_from_the_vacuum_eV": {"highest_filled": -5.27, "lowest_empty": -1.22}}, {"molecules": 4, "per_nm2": 3.4, "is": "the full layer", "bonds_to_the_face": {"N–Si": {"for_each_molecule": 1.2, "mean_Å": 1.73}}, "hydrogen_bonds": {"the face's N–H to its N": {"for_each_molecule": 0.2, "mean_Å": 2.06}}, "formulas_after_protons_moved": {"C₆H₆N": 3, "C₆H₅N": 1}, "heights_Å": [3.6, 5.0, 5.3, 6.3], "spacing_Å": 2.9, "hidden_share": 0.86, "widest_opening_Å": 1.9, "charge_e": -0.99, "protons_on_the_face": {"N–H": 9}, "dipole_e_Å": -0.25, "levels_from_the_vacuum_eV": {"highest_filled": -5.18, "lowest_empty": -1.24}}, {"molecules": 5, "per_nm2": 4.3, "is": "one more than the full layer", "bonds_to_the_face": {"N–Si": {"for_each_molecule": 1.2, "mean_Å": 1.74}}, "hydrogen_bonds": {"the face's N–H to its N": {"for_each_molecule": 0.2, "mean_Å": 1.95}}, "formulas_after_protons_moved": {"C₆H₆N": 4, "C₆H₅N": 1}, "heights_Å": [3.8, 4.8, 5.0, 6.4, 7.3], "spacing_Å": 2.9, "hidden_share": 0.96, "widest_opening_Å": 1.1, "charge_e": -0.95, "protons_on_the_face": {"N–H": 10}, "dipole_e_Å": -0.29, "levels_from_the_vacuum_eV": {"highest_filled": -5.08, "lowest_empty": -1.5}}]}, "full_layer": {"criterion": "By our own criterion the layer is full once further molecules would each gain over 0.8 eV less than the first, on average. That includes 0.3 eV, as its first molecule lies deeper than in the separate calculation on the clean face. The rest is the least limit that we use.", "molecules": 4, "per_nm2": 3.4, "count_by_each_method_among_the_listed_coverages": {"r²SCAN+rVV10": 4, "rev-vdW-DF2": 4, "optB88-vdW": 4, "HSE06-D3(BJ)": 4, "ωB97M-V": 4}}, "values": [{"quantity": "the energy of adding the first molecule", "eV": {"r²SCAN+rVV10": -1.58, "rev-vdW-DF2": -1.33, "optB88-vdW": -1.51, "HSE06-D3(BJ)": -1.66, "ωB97M-V": -1.62}, "agreement": "The slab's 5 methods with dispersion agree on the sign, and span 0.33 eV, or 21% of r²SCAN+rVV10's value."}, {"quantity": "the mean energy of adding a molecule, up to the full layer", "eV": {"r²SCAN+rVV10": -1.26, "rev-vdW-DF2": -1.07, "optB88-vdW": -1.31, "HSE06-D3(BJ)": -1.26, "ωB97M-V": -1.32}, "agreement": "The slab's 5 methods with dispersion agree on the sign, and span 0.25 eV, or 20% of r²SCAN+rVV10's value."}], "structure": {"about": "The full layer as r²SCAN+rVV10 relaxed it, in Å, without the hydrogens on carbon. The vacuum lies along +z.", "cell_in_the_plane": [[10.73, 0.0], [0.59, 10.85]], "molecules": ["N 5.36 0.60 15.09; C 6.22 0.65 16.20; C 7.40 1.40 16.18; C 8.22 1.45 17.30; C 7.89 0.75 18.45; C 6.72 0.00 18.48; C 5.89 -0.05 17.37; H 4.43 0.25 15.31; H 7.24 2.62 12.03", "N 2.65 9.37 15.92; C 2.95 10.11 17.06; C 3.08 11.51 17.01; C 3.38 12.23 18.15; C 3.58 11.59 19.37; C 3.45 10.20 19.43; C 3.13 9.47 18.29; H 2.69 8.37 16.08; H 1.83 9.65 11.63", "N 4.80 6.34 13.88; C 4.99 6.31 15.26; C 4.93 5.06 15.89; C 5.17 4.93 17.25; C 5.46 6.06 18.02; C 5.50 7.30 17.40; C 5.27 7.44 16.03; H 4.68 5.40 13.55; H 5.06 7.93 8.91", "N 11.43 8.63 14.02; C 10.88 7.74 15.02; C 9.57 7.90 15.47; C 9.04 7.02 16.40; C 9.82 5.98 16.91; C 11.14 5.85 16.49; C 11.66 6.72 15.55; H 13.08 7.86 13.08; H 0.51 11.78 15.88"], "atoms_of_the_face_that_they_are_bonded_to": "N 5.05 8.71 9.55; N 7.99 2.58 11.35; N 0.85 9.74 11.48; Si 4.54 7.42 12.55; N 2.90 7.74 12.23; Si 10.71 8.63 12.41; Si 5.72 1.12 13.50; Si 1.58 9.96 14.69; N 0.34 10.96 15.31"}, "notes_on_the_results": {"doubts": ["By r²SCAN+rVV10 this form wouldn't be taken up in 100 s at 100 Pa and then stay for a second, between 100 and 300 °C, so the layer may not form."]}, "run_times": ["search for a layer's packing with the learned potential PET-MAD and D3(BJ), 6 runs (109 to 179 atoms): 312 to 476 s each on 32 vCPUs (Intel Xeon).", "r²SCAN+rVV10 relaxation, with the learned potential PET-MAD choosing the steps, 3 runs (95 to 137 atoms): 14 to 238 s each on 16 vCPUs (AMD EPYC, Intel Xeon).", "r²SCAN+rVV10 single point, with a search for lower electronic states, 8 runs (95 to 165 atoms): 42 to 197 s each on 16 vCPUs (AMD EPYC, Intel Xeon).", "anneals by molecular dynamics, and relaxations with a learned potential, and not DFT, 5 runs (109 to 165 atoms): 125 to 195 s each on one shared H100.", "r²SCAN+rVV10 start of a relaxation, with the learned potential PET-MAD choosing the steps, 21 runs (109 to 165 atoms): 44 to 692 s each on 16 vCPUs (AMD EPYC, Intel Xeon).", "r²SCAN+rVV10 relaxation of a molecule in the DFT code, with the learned potential PET-MAD choosing the steps (14 atoms): 29 s on 8 vCPUs (AMD EPYC).", "r²SCAN+rVV10 single point of a molecule in the DFT code, with a search for lower electronic states (14 atoms): 42 s on 8 vCPUs (AMD EPYC).", "search for a layer's weakest molecule with the learned potential PET-MAD and D3(BJ) (151 atoms): 162 s on 16 vCPUs (AMD EPYC).", "rev-vdW-DF2 single point, with a search for lower electronic states, 6 runs (95 to 165 atoms): 38 to 119 s each on 16 vCPUs (AMD EPYC, Intel Xeon).", "optB88-vdW single point, with a search for lower electronic states, 6 runs (95 to 165 atoms): 35 to 113 s each on 16 vCPUs (AMD EPYC, Intel Xeon).", "HSE06-D3(BJ) single point, with a search for lower electronic states, 6 runs (95 to 165 atoms): 165 to 482 s each on 16 vCPUs (AMD EPYC, Intel Xeon).", "ωB97M-V single point, with a search for lower electronic states, 6 runs (95 to 165 atoms): 593 to 1,638 s each on 16 vCPUs (AMD EPYC, Intel Xeon).", "rev-vdW-DF2 single point of a molecule in the DFT code, with a search for lower electronic states (14 atoms): 124 s on 8 vCPUs (Intel Xeon).", "optB88-vdW single point of a molecule in the DFT code, with a search for lower electronic states (14 atoms): 134 s on 8 vCPUs (Intel Xeon).", "HSE06-D3(BJ) single point of a molecule in the DFT code, with a search for lower electronic states (14 atoms): 30 s on 8 vCPUs (AMD EPYC).", "ωB97M-V single point of a molecule in the DFT code, with a search for lower electronic states (14 atoms): 204 s on 8 vCPUs (Intel Xeon)."]}